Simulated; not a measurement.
{"material": "amorphous SiO₂/largely crystalline HfO₂ with an oxide layer of 50% Rb and 50% Tb", "family": "dipole layers between amorphous silica and largely crystalline hafnia", "design": {"dopant": "Rb", "codopant": "Tb", "share": 50}, "added_cations_1e14_per_cm2": {"Rb": 3.63, "Tb": 3.63}, "method": "Learned potentials made this structure. NEP89 quenched the two films, and PET-MAD relaxed them, and then, with every mass set to 25 u, melted the middle of the stack at 5000 K, held it at 3200 K for 4.5 ps, cooled it to 1400 K in 9 ps and then to 100 K, and relaxed it. r²SCAN in our DFT code at 500 eV (PAW, Γ point, dipole correction) then relaxed it for up to 12 steps, towards 0.12 eV/Å. Atoms tagged 0 stayed where the potentials put them, and those tagged 2 moved as one body. The undoped stacks' and crystalline oxides' values were calculated beforehand in our DFT code, with the same PAW files. A threshold shift is the vacuum step of a blank, which is the same stack with a layer of HfO₂, less this stack's. The learned potential is poor for open 4f shells, so it melted Y in place of Tb, and only the DFT relaxation tells the two apart. There Tb is trivalent, with its 4f electrons held in the core, so their levels are left out of the gap.", "check_against_measurements": "This method missed its check: for six elements, differences between mean shifts were 0.32 V off, where 0.25 was allowed and predicting no change gives 0.44. That supports a large change's direction, and not its size. The other quantities are unchecked. No measured shift was compared for Rb. No measured shift was compared for Tb.", "limits": "There is no silicon channel, gate metal or fixed charge, and the layer was put at the interface by hand. The potentials have no explicit long-range electrostatics. PET-MAD's energies favour large dipoles more than r²SCAN's do, so it probably exaggerates differences between layers. The slab's free faces can set its gap. The melt's height is fixed by an assumed volume for each oxide, which the added thickness mostly repeats.", "note": "This is one small glass. Its step scatters from glass to glass by 0.6 to 1.2 V, depending on the layer, so only the mean of many is a prediction. A state's shares are as our DFT code divides it among the atoms, and another division would give other shares.", "caution": "Some of these results are doubtful; see the notes after them.", "zero_of_the_shifts": "The blank only adds HfO₂ to HfO₂, which should shift nothing, yet its vacuum step lies 0.26 ± 0.05 V from that of the stack with no layer, for an unknown cause. So the zero of these shifts is unsure by about that much, and those from the blank were mostly more negative than the measured ones.", "threshold_shift_of_all_cells_V": {"mean": -1.155, "standard_error": 0.095, "cells": 125, "mean_from_the_stack_with_no_layer": -0.887}, "r2SCAN": {"vacuum_step_hafnia_less_silica_eV": -1.314, "slab_gap_eV": 3.839, "highest_filled_state_shares": {"Si": 0.0, "O": 0.95, "Hf": 0.05, "Rb": 0.0, "Tb": 0.0}, "lowest_empty_state_shares": {"Si": 0.0, "O": 0.42, "Hf": 0.57, "Rb": 0.0, "Tb": 0.01}, "threshold_shift_V": -0.469, "largest_force_left_eV_per_angstrom": 0.095, "dopants": {"Rb": {"effective_coordination_number": 6.81, "oxygen_bond_angstrom": 3.028, "share_of_its_oxygens_on_Si": 0.6, "share_of_its_oxygens_on_Hf": 0.6}, "Tb": {"effective_coordination_number": 4.16, "oxygen_bond_angstrom": 2.179, "share_of_its_oxygens_on_Si": 0.61, "share_of_its_oxygens_on_Hf": 0.39}}, "Si_O_Si_bridges": 40, "oxygens_on_one_Si": 16, "O_O_bonds": 0}, "structure_from_the_learned_potentials": {"cell_angstrom": [10.5, 10.5, 29.0], "elements": "Si Si Si O O Si O Si O O O O O Si O Si O Si O O O Si O O Si O O O O O Si Si Si O Si Si O Si O O O O Si O Si O O O O O Si Si O O O Si Si O O O Si O O Si O O O O O O O O O O Hf O Hf Hf Hf O O Hf O O O O O O Hf Hf O Hf Hf O O Hf Hf O O Hf Hf Hf O O O Hf O Hf O Hf Hf O O O O O Hf O O Hf O O O O O O O O O O Hf O O O O O Hf O O Hf O O O Hf Rb O O Tb Rb Rb O O O Tb Rb O O Tb O Tb", "tags": "0111111110000101010111011111001000110011111001111100000000010000100101112111222211211221122121221212212121112212111211221111212112112221212222211111111111111111", "positions_angstrom": [[6.223, 4.49, 6.373], [6.146, 4.317, 9.458], [8.376, 2.536, 10.346], [1.541, 1.486, 11.532], [9.187, 7.538, 13.081], [1.419, 5.719, 10.524], [1.076, 4.872, 9.188], [9.592, 7.457, 11.54], [10.487, 6.078, 11.278], [4.187, 0.811, 5.722], [7.568, 8.087, 5.824], [6.368, 3.982, 7.901], [7.666, 4.291, 5.625], [4.576, 1.889, 13.547], [9.73, 7.758, 7.305], [2.918, 0.728, 11.279], [4.166, 2.169, 7.916], [7.968, 9.79, 17.68], [9.373, 4.705, 7.559], [8.654, 2.058, 11.842], [4.11, 1.043, 10.215], [5.113, 7.289, 12.234], [4.89, 8.663, 6.177], [6.127, 8.095, 13.194], [0.211, 1.508, 16.187], [4.641, 4.34, 10.073], [8.268, 7.576, 10.562], [6.92, 10.212, 10.619], [3.679, 10.112, 8.016], [10.27, 10.38, 7.033], [7.447, 0.092, 9.171], [9.988, 9.17, 8.047], [6.169, 7.696, 6.633], [6.127, 0.39, 8.198], [6.827, 7.307, 9.762], [4.094, 4.501, 11.615], [9.416, 6.224, 5.276], [9.2, 7.764, 5.77], [9.579, 3.516, 9.896], [2.517, 4.957, 11.475], [5.553, 7.666, 10.697], [0.164, 8.662, 11.162], [1.467, 8.648, 10.154], [8.571, 9.499, 8.724], [10.389, 3.931, 8.572], [6.912, 5.706, 9.683], [8.332, 1.447, 9.172], [6.936, 3.274, 10.406], [2.066, 7.154, 10.096], [9.955, 2.188, 14.899], [9.216, 4.729, 5.929], [3.746, 9.859, 6.396], [6.428, 7.874, 8.256], [5.076, 3.48, 5.767], [2.205, 9.547, 5.855], [0.645, 10.102, 5.7], [0.906, 2.618, 6.03], [0.977, 9.071, 8.667], [0.717, 1.18, 5.228], [6.069, 1.328, 13.395], [3.995, 2.358, 6.296], [5.842, 6.102, 6.335], [2.51, 2.918, 5.904], [4.596, 0.791, 8.679], [2.501, 9.642, 10.94], [0.59, 2.769, 7.65], [10.373, 3.712, 5.353], [5.107, 5.608, 12.328], [10.183, 8.895, 5.004], [4.229, 3.152, 12.503], [9.845, 1.683, 17.553], [4.234, 2.255, 15.06], [9.765, 4.58, 22.173], [3.59, 7.598, 12.591], [6.473, 1.609, 19.769], [2.862, 1.922, 19.311], [1.016, 0.445, 22.466], [6.265, 8.353, 23.563], [2.761, 3.107, 23.566], [6.265, 9.827, 22.174], [4.802, 0.549, 20.337], [9.745, 1.61, 19.548], [6.265, 1.855, 21.981], [0.802, 0.362, 20.35], [7.218, 8.362, 18.121], [4.513, 1.81, 23.938], [1.015, 1.815, 23.939], [8.02, 8.538, 20.657], [9.592, 8.734, 14.823], [9.765, 3.109, 23.566], [2.766, 9.83, 22.18], [9.935, 8.671, 20.124], [6.262, 3.105, 23.565], [2.656, 7.389, 17.604], [1.015, 7.063, 23.939], [9.768, 8.358, 23.568], [2.802, 10.402, 19.745], [2.765, 1.857, 21.98], [5.534, 3.069, 18.778], [4.515, 0.443, 22.465], [4.513, 5.692, 22.459], [8.415, 6.535, 17.55], [6.268, 7.103, 21.976], [4.195, 5.135, 20.365], [8.011, 1.81, 23.937], [2.07, 9.017, 16.566], [8.249, 9.722, 16.095], [2.526, 3.773, 19.901], [8.016, 7.06, 23.932], [1.014, 5.696, 22.463], [6.185, 8.329, 20.063], [1.011, 4.257, 23.992], [3.451, 9.255, 15.289], [0.485, 3.217, 19.836], [6.803, 5.366, 17.52], [4.513, 4.251, 23.987], [9.762, 4.849, 19.663], [1.262, 5.609, 20.274], [9.771, 1.859, 21.982], [2.766, 8.356, 23.566], [2.908, 4.282, 18.097], [0.483, 10.377, 15.845], [1.03, 8.145, 14.859], [8.131, 0.644, 20.446], [8.013, 4.253, 23.988], [7.855, 5.55, 20.284], [9.767, 9.83, 22.179], [8.937, 7.075, 15.788], [8.247, 3.052, 19.588], [6.264, 4.577, 22.174], [2.972, 7.073, 19.553], [9.733, 7.013, 19.054], [4.516, 7.058, 23.932], [2.764, 7.107, 21.979], [9.776, 7.109, 21.98], [4.096, 8.72, 20.022], [8.014, 5.692, 22.461], [1.542, 8.515, 19.819], [2.762, 4.579, 22.177], [8.015, 0.442, 22.466], [4.517, 9.5, 23.99], [8.014, 9.502, 23.991], [1.017, 9.505, 23.996], [6.116, 4.932, 19.335], [7.493, 2.74, 16.339], [5.355, 6.81, 19.152], [3.604, 0.622, 12.807], [3.474, 2.27, 17.192], [1.197, 5.117, 15.98], [5.356, 7.425, 16.019], [1.603, 2.278, 16.321], [6.919, 0.471, 18.123], [2.863, 10.401, 17.775], [10.301, 1.426, 12.938], [7.811, 4.889, 12.912], [9.382, 9.818, 18.55], [9.2, 10.153, 13.407], [2.5, 9.062, 13.433], [9.532, 4.865, 17.744], [7.083, 10.086, 12.701]]}, "structure_after_r2SCAN": {"cell_angstrom": [10.5, 10.5, 29.0], "elements": "Si Si Si O O Si O Si O O O O O Si O Si O Si O O O Si O O Si O O O O O Si Si Si O Si Si O Si O O O O Si O Si O O O O O Si Si O O O Si Si O O O Si O O Si O O O O O O O O O O Hf O Hf Hf Hf O O Hf O O O O O O Hf Hf O Hf Hf O O Hf Hf O O Hf Hf Hf O O O Hf O Hf O Hf Hf O O O O O Hf O O Hf O O O O O O O O O O Hf O O O O O Hf O O Hf O O O Hf Rb O O Tb Rb Rb O O O Tb Rb O O Tb O Tb", "tags": "0111111110000101010111011111001000110011111001111100000000010000100101112111222211211221122121221212212121112212111211221111212112112221212222211111111111111111", "positions_angstrom": [[6.223, 4.49, 6.373], [6.134, 4.316, 9.446], [8.35, 2.557, 10.33], [1.5, 1.408, 11.342], [9.121, 7.35, 12.947], [1.458, 5.676, 10.452], [1.119, 4.838, 9.12], [9.613, 7.37, 11.441], [10.524, 6.013, 11.188], [4.187, 0.811, 5.722], [7.568, 8.087, 5.824], [6.368, 3.982, 7.901], [7.666, 4.291, 5.625], [4.511, 1.806, 13.434], [9.73, 7.758, 7.305], [2.895, 0.681, 11.198], [4.166, 2.169, 7.916], [7.648, 9.541, 17.317], [9.373, 4.705, 7.559], [8.616, 2.102, 11.831], [4.137, 1.026, 10.213], [5.108, 7.176, 12.202], [4.89, 8.663, 6.177], [6.099, 7.924, 13.217], [0.022, 1.262, 15.946], [4.611, 4.336, 10.0], [8.333, 7.551, 10.438], [6.911, 10.156, 10.609], [3.679, 10.112, 8.016], [10.27, 10.38, 7.033], [7.439, 0.083, 9.177], [9.988, 9.17, 8.047], [6.169, 7.696, 6.633], [6.127, 0.39, 8.198], [6.849, 7.283, 9.735], [4.082, 4.432, 11.545], [9.416, 6.224, 5.276], [9.2, 7.764, 5.77], [9.56, 3.534, 9.885], [2.513, 4.905, 11.427], [5.591, 7.622, 10.699], [0.244, 8.567, 11.173], [1.508, 8.59, 10.107], [8.571, 9.499, 8.724], [10.389, 3.931, 8.572], [6.92, 5.686, 9.674], [8.323, 1.44, 9.185], [6.896, 3.26, 10.391], [2.106, 7.103, 10.006], [9.745, 1.969, 14.698], [9.216, 4.729, 5.929], [3.746, 9.859, 6.396], [6.428, 7.874, 8.256], [5.076, 3.48, 5.767], [2.205, 9.547, 5.855], [0.645, 10.102, 5.7], [0.906, 2.618, 6.03], [0.977, 9.071, 8.667], [0.717, 1.18, 5.228], [6.0, 1.244, 13.304], [3.995, 2.358, 6.296], [5.842, 6.102, 6.335], [2.51, 2.918, 5.904], [4.596, 0.791, 8.679], [2.558, 9.579, 10.854], [0.59, 2.769, 7.65], [10.373, 3.712, 5.353], [5.102, 5.501, 12.288], [10.183, 8.895, 5.004], [4.174, 3.06, 12.388], [9.664, 1.446, 17.303], [4.184, 2.203, 14.936], [9.459, 4.3, 21.85], [3.574, 7.487, 12.506], [6.192, 1.339, 19.45], [2.543, 1.646, 19.077], [0.71, 0.165, 22.143], [5.959, 8.073, 23.24], [2.455, 2.827, 23.242], [5.959, 9.547, 21.851], [4.531, 0.245, 20.0], [9.455, 1.363, 19.273], [5.959, 1.575, 21.657], [0.475, 0.062, 20.032], [6.907, 8.111, 17.744], [4.207, 1.53, 23.615], [0.709, 1.535, 23.615], [7.712, 8.249, 20.326], [9.464, 8.551, 14.636], [9.459, 2.829, 23.242], [2.46, 9.55, 21.856], [9.618, 8.441, 19.792], [5.956, 2.826, 23.242], [2.464, 7.089, 17.3], [0.709, 6.783, 23.616], [9.462, 8.078, 23.244], [2.508, 10.118, 19.464], [2.459, 1.578, 21.657], [5.227, 2.806, 18.49], [4.209, 0.163, 22.142], [4.207, 5.412, 22.135], [8.136, 6.295, 17.265], [5.962, 6.824, 21.653], [3.901, 4.898, 20.048], [7.705, 1.531, 23.613], [1.884, 8.747, 16.345], [7.956, 9.542, 15.73], [2.217, 3.5, 19.623], [7.71, 6.78, 23.609], [0.708, 5.417, 22.139], [5.873, 8.096, 19.728], [0.705, 3.977, 23.669], [3.295, 9.065, 15.117], [0.18, 2.967, 19.562], [6.533, 5.094, 17.199], [4.208, 3.972, 23.663], [9.473, 4.605, 19.352], [0.975, 5.351, 19.956], [9.465, 1.58, 21.658], [2.46, 8.076, 23.242], [2.618, 4.0, 17.828], [0.261, 10.116, 15.639], [0.905, 7.92, 14.643], [7.832, 0.345, 20.123], [7.707, 3.973, 23.664], [7.559, 5.268, 19.955], [9.461, 9.55, 21.855], [8.783, 6.882, 15.572], [7.932, 2.765, 19.275], [5.958, 4.297, 21.85], [2.678, 6.784, 19.263], [9.439, 6.753, 18.763], [4.21, 6.778, 23.609], [2.458, 6.827, 21.655], [9.47, 6.829, 21.656], [3.783, 8.416, 19.777], [7.708, 5.412, 22.138], [1.242, 8.248, 19.422], [2.456, 4.3, 21.854], [7.709, 0.162, 22.142], [4.211, 9.22, 23.667], [7.708, 9.222, 23.668], [0.711, 9.226, 23.672], [5.83, 4.675, 19.007], [7.239, 2.448, 16.009], [5.101, 6.556, 18.825], [3.509, 0.566, 12.75], [3.299, 1.996, 16.985], [0.971, 4.853, 15.732], [4.987, 6.987, 15.74], [1.453, 1.961, 15.99], [6.615, 0.227, 17.78], [2.666, 10.154, 17.522], [10.253, 1.248, 12.76], [7.832, 4.806, 13.047], [9.054, 9.542, 18.196], [9.146, 9.951, 13.176], [2.358, 8.93, 13.251], [9.243, 4.607, 17.442], [6.979, 9.937, 12.712]]}, "notes_on_the_results": {"known_limit": "Where our DFT code holds a lanthanide's 4f shell in the core, it uses pslibrary's PAW files with an added f projector. That projector was set by agreement with VASP, so a repeat in VASP isn't wholly independent. "}, "run_times": ["melt and quench of 2 cells with the learned potential PET-MAD, 64 runs (160 atoms): 2,003 to 4,885 s each on 4 vCPUs (AMD EPYC, Intel Xeon).", "r²SCAN relaxation in our DFT code, 125 runs (160 atoms): 117 to 984 s each on 16 vCPUs (AMD EPYC, Intel Xeon).", "HSE06 single point in our DFT code, 4 runs (160 atoms): 508 to 634 s each on 16 vCPUs (AMD EPYC)."]}